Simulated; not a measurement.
{"formula": "SnO2", "space_group": "Pa-3", "property": "dielectric response", "method": {"name": "r²SCAN perturbation theory, at 0 K", "program": "dft", "known_error": "In our tests against measurements, in r²SCAN, electronic permittivities of main-group and closed-shell compounds were typically 4% too high (65 crystals), and static ones from 20 to 40 were 16% off (20, mostly measured at room temperature)."}, "notes": ["The indices and the reflectance, at normal incidence, hold well below the gap and above the vibrations, and the polarisability is by Clausius and Mossotti's relation.", "Tensors have x along a and y in the plane of a and b, and a Born tensor is that of the atom at its site's listed position, with a row for each direction of the field.", "The listed frequencies are harmonic, at Γ and transverse, with each degenerate set given once. Stability away from Γ wasn't calculated.", "The values leave out spin–orbit coupling.", "The remaining notes are on the crystal's structure and ground state.", "The gap of an oxide of Zn, Cd, In or tetravalent Sn in r²SCAN is often half the real one."], "caution": "Some of these results are doubtful; see the notes after them.", "structure": {"cell": {"a": 5.101}, "sites": [["Sn", "4a", 0, 0, 0], ["O", "8c", 0.3397, 0.3397, 0.3397]], "relaxed_in": "r²SCAN", "starting_structure": "a calculated one from the Materials Project"}, "values": {"static_permittivity": 20.8, "electronic_permittivity": 4.77, "ionic_permittivity": 16.1, "refractive_index": 2.18, "principal_refractive_indices": [2.185, 2.185, 2.185], "birefringence": 0.0, "reflectance_below_the_gap": 0.138, "electronic_polarisability_Å3_per_formula_unit": 4.41, "static_permittivity_tensor": [[20.8, 0, 0], [0, 20.8, 0], [0, 0, 20.8]], "electronic_permittivity_tensor": [[4.77, 0, 0], [0, 4.77, 0], [0, 0, 4.77]], "born_charges_e": [{"site": "Sn", "mean": 4.42, "tensor": [[4.42, -0.27, -0.05], [-0.05, 4.42, -0.27], [-0.27, -0.05, 4.42]]}, {"site": "O", "mean": -2.21, "tensor": [[-2.21, 0.25, 0.36], [0.36, -2.21, 0.25], [0.25, 0.36, -2.21]]}], "infrared_active_frequencies_cm-1": [110, 225, 301, 471, 634], "permittivity_that_each_adds": [7.76, 4.43, 0.2, 3.46, 0.2], "other_optical_frequencies_cm-1": [175, 176, 255, 330, 345, 447, 546, 634, 656], "highest_polar_longitudinal_frequency_cm-1": 693}, "measured": ["Measured on SnO2 (rutile, P42/mnm): electronic permittivity 4 (directional average).", "Measured on SnO2 (rutile, P42/mnm): electronic permittivity 3.92 (low temperature).", "Measured on SnO2 (P42/mnm): electronic permittivity 4.1 (approximate value).", "Measured on SnO2 (rutile, P42/mnm): highest zone-centre phonon 779.5 cm⁻¹ (powder, 80 K, Raman spectroscopy).", "Measured on SnO2 (rutile, P42/mnm): highest zone-centre phonon 782 cm⁻¹ (single crystal, B2g).", "Measured on SnO2 (P42/mnm): refractive index 2.1.", "Measured on SnO2 (tetragonal, P42/mnm): refractive index 1.997 (293 K).", "Measured on SnO2 (P42/mnm): refractive index 1.997 (at 589 nm).", "Measured on SnO2 (cassiterite, P42/mnm): size of the birefringence 0.1 (single crystal, at 589 nm).", "Measured on SnO2 (cassiterite (tetragonal), P42/mnm): size of the birefringence 0.096.", "Measured on SnO2 (P42/mnm): static permittivity 9 (ceramic)."], "ground_state": {"method": "r²SCAN", "program": "dft", "energy_above_hull_meV_per_atom": 99, "magnetic_order": "none"}, "notes_on_the_results": {"notes": ["The k-mesh may be coarse for the vibrations. It wasn't refined further, since a small error in their forces would change the static permittivity by under 4%.", "Of the 16.1 that the ions add to the mean permittivity, 7.76 comes from the vibration at 110 cm⁻¹ (kinetic energy 66% Sn and 34% O), 4.43 from that at 225 cm⁻¹ (57% O and 43% Sn) and 3.46 from that at 471 cm⁻¹ (89% O and 11% Sn). The polar vibrations' mean frequency, weighted by what each adds and taken over inverse squares, is 147 cm⁻¹.", "The lowest optical vibration's kinetic energy is 66% Sn and 34% O, and the highest one's 100% O.", "The structure's symmetry forbids piezoelectricity.", "The remaining notes are on the crystal's structure and ground state.", "The crystal lies 99 meV per atom above another structure of this formula, one from the Materials Project in space group P4_2/mnm."]}, "run_times": {"this_property": ["r²SCAN DFPT Γ-point phonons, permittivity and Born charges with their ground state (12 atoms, 108 k-points, further k-points of its own for the field's response): 27 s on 16 vCPUs (AMD EPYC)."]}}